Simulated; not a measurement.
{"formula": "C4H7NO4", "space_group": "C2/c", "property": "band gap", "method": {"name": "HSE06, without phonons or spin–orbit coupling, but for the values that name the coupling", "program": "dft", "known_error": "In our tests on crystals of molecules or rare-gas atoms, HSE06's gap was 2 to 4.6 eV narrower than our G₀W₀'s and 3.8 narrower than one measured band gap, though 0.3 above one edge of absorption."}, "values": {"band_gap_eV": 6.42, "gap_type": "direct", "valence_top_at": "Γ", "conduction_bottom_at": "Γ", "least_direct_gap_eV": 6.42, "band_gap_with_spin_orbit_eV": 6.42}, "structure": {"cell": {"a": 17.566, "b": 7.167, "c": 9.031, "beta": 116.58}, "sites": [["C", "8f", 0.0061, 0.2518, 0.4922], ["C", "8f", 0.0975, 0.249, 0.5216], ["C", "8f", 0.1537, 0.1327, 0.6718], ["C", "8f", 0.2447, 0.1171, 0.6923], ["H", "8f", 0.0995, 0.1907, 0.4118], ["H", "8f", 0.0932, 0.207, 0.8164], ["H", "8f", 0.1068, 0.3387, 0.154], ["H", "8f", 0.1211, 0.3919, 0.5306], ["H", "8f", 0.1283, -0.0089, 0.654], ["H", "8f", 0.1804, 0.3372, 0.8567], ["H", "8f", 0.1894, 0.1165, 0.9249], ["O", "8f", 0.0178, 0.1692, 0.9172], ["O", "8f", 0.0448, 0.3475, 0.1386], ["O", "8f", 0.1965, 0.3233, 0.1742], ["O", "8f", 0.2454, 0.4577, 0.4234], ["N", "8f", 0.1538, 0.2048, 0.8262]], "relaxed_in": "r²SCAN+rVV10", "starting_structure": "a measured one from the Crystallography Open Database"}, "ground_state": {"method": "r²SCAN+rVV10", "program": "dft", "energy_above_hull_meV_per_atom": 108, "band_gap_eV": 5.12, "magnetic_order": "none"}, "notes_on_the_results": {"notes": ["Spin–orbit coupling doesn't change the gap in r²SCAN on this structure, and so is taken not to change HSE06's."]}, "run_times": {"this_property": ["HSE06 single point with band energies (64 atoms, 12 k-points, bands at 4 k-points): 31 s on 16 vCPUs (Intel Xeon).", "r²SCAN single point, 2 runs (64 atoms): 19 s (100 k-points) and 22 s (24 k-points) on 16 vCPUs (Intel Xeon).", "r²SCAN single point with band energies, 2 runs (64 atoms, 24 k-points): 11 s (bands at 11 k-points) and 22 s (bands at 66 k-points) on 16 vCPUs (Intel Xeon).", "r²SCAN+SOC single point with band energies (64 atoms, 24 k-points, with a search for the band edges over many further k-points): 23 s on 16 vCPUs (AMD EPYC).", "Together these used 34 vCPU-minutes.", "Of these, the runs added for a study of the band edges with spin–orbit coupling (methods run: r²SCAN, r²SCAN+SOC) used 26 vCPU-minutes.", "A calculation may also rest on runs that weren't added for it."]}}